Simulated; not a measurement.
{"formula": "Mo5Ge3", "space_group": "P6_3/mcm", "property": "relaxed structure and ground state", "method": {"name": "LDA", "program": "dft", "in_general": "The crystal is relaxed with density functional theory in a plane-wave PAW code, using LDA, the local density approximation, with spin. DFT starts from a learned potential's guess (PET-MAD or PET-OMat) where that lies near the starting structure, and from the starting structure too where the guess goes far. A few collinear magnetic orders are tried wherever a moment survives, and the relaxation keeps the starting symmetry unless such an order lowers it. All this is at 0 K, for perfectly ordered crystals, without zero-point energy, spin–orbit coupling, a Hubbard U or long-range dispersion forces.", "caveats": ["Its PAW files were made for PBE, and in tests two programs' LDA formation energies typically differed by 0.01 eV per atom, and by 0.02 in oxides."]}, "values": {"volume_Å3_per_atom": 14.7, "density_g_per_cm3": 9.85, "formation_energy_eV_per_atom": -0.071, "band_gap_eV": 0.0, "magnetic_order": "none"}, "structure": {"cell": {"a": 7.329, "c": 5.055}, "sites": [["Mo", "4d", "1/3", "2/3", 0], ["Mo", "6g", 0.2319, 0, 0.25], ["Ge", "6g", 0.6058, 0, 0.25]], "relaxed_in": "LDA", "starting_structure": "a calculated one from the Materials Project", "before_relaxation": {"space_group": "P6_3/mcm", "cell": {"a": 7.478, "c": 5.129}, "sites": [["Mo", "4d", "1/3", "2/3", 0], ["Mo", "6g", 0.2328, 0, 0.25], ["Ge", "6g", 0.6074, 0, 0.25]]}}, "notes_on_the_results": {"notes": ["Relaxed Mo₅Ge₃: space group P6_3/mcm, 16 atoms in the primitive cell, 14.70 Å³ per atom, 9.85 g/cm³", "Neighbours: Mo1 has 8 Mo (2 at 2.53 and 6 at 3.15 Å) and 6 Ge at 2.58 Å. Mo2 has 5 Ge (2 at 2.51, 1 at 2.74 and 2 at 2.79 Å) and 10 Mo (2 at 2.94, 4 at 3.05 and 4 at 3.15 Å). Ge has 9 Mo at 2.51 to 2.79 Å and 2 Ge at 2.97 Å.", "Formation energy: −0.071 eV per atom, from bcc Mo (space group Im-3m) and Ge (space group Fd-3m).", "Magnetism: no moments. No lower state came from starting with parallel or opposed spins.", "Band gap (LDA): none, so it is a metal. The density of states at the Fermi level, averaged over about 0.1 eV, is 0.89 per eV per atom."]}, "run_times": {"this_calculation": ["The learned potential PET-MAD, first guess at the structure, which DFT may not use (16 atoms): 16 s on 4 vCPUs (Intel Xeon).", "LDA single point, 9 runs (16 atoms): from 8 s to 31 s (both of those: 175 k-points, spin-polarised, light settings) on 4 vCPUs, summing to 2.4 min.", "LDA single point, 2 runs (16 atoms, 175 k-points, spin-polarised, light settings): 12 to 14 s each on 16 vCPUs (AMD EPYC).", "LDA relaxation (16 atoms, 200 k-points, 5 steps): 14 s on 4 vCPUs (AMD EPYC).", "LDA single point with band energies (16 atoms, 216 k-points, bands at 104 k-points): 11 s on 16 vCPUs (Intel Xeon).", "Together these used 22 vCPU-minutes."]}}